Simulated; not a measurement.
{"formula": "RbZn2AsH2", "space_group": "Cmcm", "property": "refractive index and optical absorption", "method": {"name": "r²SCAN by independent particles, moved to HSE06's gap, without excitons, local fields, phonons or spin–orbit coupling", "program": "dft", "known_error": "In our tests on 54 crystals with direct gaps over 1.2 eV, it missed the refractive index measured below the gap by 3% on average, while Abbe numbers were about a quarter too high, and absorption near the edge was often only half the measured."}, "notes": ["The onsets share the error of HSE06's gap. In our tests on 150 semiconductors to which it gave 1 to 4 eV, HSE06 missed the measured gap by 0.3 eV on average, and was up to about 1 eV too narrow in ionic ones.", "Coordinates of k are in the reciprocal axes of the conventional cell.", "The remaining notes are on the crystal's structure and ground state.", "The gap in r²SCAN is typically 20 to 30% too narrow, by our tests."], "structure": {"cell": {"a": 7.665, "b": 12.932, "c": 5.012}, "sites": [["Rb", "4c", 0, 0.1819, 0.25], ["Zn", "8e", 0.3267, 0, 0], ["As", "4c", 0, 0.6352, 0.25], ["H", "8g", 0.1926, 0.9492, 0.25]], "relaxed_in": "r²SCAN", "starting_structure": "a calculated one from the Alexandria database"}, "values": {"refractive_index_at_long_wavelengths": 2.24, "electronic_permittivity": 5.04, "refractive_index_at_589_nm": 2.39, "refractive_index_at_589_nm_by_polarisation": {"along a": 2.28, "along b": 2.41, "along c": 2.48}, "birefringence_at_long_wavelengths": 0.155, "birefringence_at_589_nm": 0.198, "abbe_number": 11, "onset_of_direct_absorption_at_1_per_μm_eV": 3.23, "onset_above_band_gap_eV": 0.62, "onset_of_direct_absorption_at_10_per_μm_eV": 3.78, "direct_absorption_at_589_nm_per_μm": 0, "efficiency_of_an_ideal_solar_cell_0.5_μm_thick_by_direct_absorption_percent": 2.9}, "ground_state": {"method": "r²SCAN", "program": "dft", "energy_above_hull_meV_per_atom": 27, "magnetic_order": "none"}, "notes_on_the_results": {"notes": ["Every transition is moved up by 0.44 eV, which makes the least direct gap 2.81 eV, as in HSE06. The band gap in HSE06 is 2.61 eV, and without phonons nothing is absorbed between the two.", "The transition across r²SCAN's least direct gap, at a point near k = (0, 1, 0.22), is forbidden or nearly so: its Kane energy 2|p|²/m is under 0.01 eV. The first transition at that point whose mean Kane energy is 1 eV or more lies 1.28 eV higher.", "Direct absorption that is under 1 per μm, but can still matter in a thick piece, begins at the least direct gap of 2.81 eV.", "Some polarisation reaches 1 per μm at 3.16 eV, and at 3.27 eV all of them do, a spread of 0.11 eV. By axis, it is first reached at 3.16 eV along a, 3.27 eV along b and 3.25 eV along c. In between, the strongest absorption falls back to 1.6 per μm, at 3.26 eV.", "Up to 10 eV, the mean ε₂, smoothed by 0.1 eV, has a peak of 12 at 5.6 eV.", "Sunlight (AM1.5G) offers 5.0 mA/cm² above the band gap of 2.61 eV, of which a film 500 nm thick on a mirror, with no reflection at its front, absorbs 1.4 by direct transitions. With only the radiative loss of a perfect absorber with that gap, a film's efficiency would be 2.9%.", "The remaining notes are on the crystal's structure and ground state.", "The crystal's relaxation began in space group P2_1/m with 12 atoms in the primitive cell, and ended within 0.03 Å of the higher symmetry of space group Cmcm."]}, "run_times": {"this_property": ["HSE06 single point with band energies (12 atoms, 45 k-points, bands at 6 k-points): 7 s on 16 vCPUs (AMD EPYC).", "r²SCAN single point with independent-particle optics (12 atoms, 72 k-points, 36-point k-mesh for the optics, 98 bands, k·p interpolation between the k-points): 1.8 min on 4 vCPUs (Intel Xeon).", "r²SCAN single point with independent-particle optics (12 atoms, 72 k-points, 1 k-point for the optics, 20 empty bands): 35 s on 4 vCPUs (Intel Xeon).", "Together these used 11 vCPU-minutes."]}}